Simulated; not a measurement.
{"formula": "C6H6N4O3Pb", "space_group": "P-1", "property": "Seebeck coefficient against doping and temperature", "of": {"carriers": "electrons"}, "method": {"name": "Boltzmann equation at a constant relaxation time, on r²SCAN's bands with spin–orbit coupling and without rVV10", "program": "The DFT code and BoltzTraP2 26.3.1", "known_error": "In our only tests with gaps over 1 eV in r²SCAN, on three oxides and TiCoSb, whose gaps reach 2.2 eV, it fell short of all 14 measured coefficients, typically by a third. Our checks add no k-points between the lines that a note describes, so a value can occasionally be off by several times what they show, above all where many bands cross near an edge, as in a supercell."}, "notes": ["Each mass is that of one parabolic band with as many electrons and the same conductivity or Seebeck coefficient.", "The values without an axis are for grains of all orientations side by side. In so low a symmetry the axes are the conductivity's principal ones, which are found anew at each doping and temperature.", "While one sign of carrier conducts, the coefficient depends on how the relaxation time changes with energy, and not on its length. The second set of values has scattering in proportion to the density of states, which in doped crystals missed measurements by more, nearly always falling short, and sometimes had the wrong sign.", "The highest power factor is sought among the dopings of 10¹⁷ to 10²¹ per cm³ that give the coefficient the carriers' own sign, and leave the Fermi level within 0.5 eV of the gap.", "Doping only moves the Fermi level in the static crystal's bands, which is crude at 10²¹ per cm³. Phonon drag and polarons are left out, and whether the crystal can be so doped or so heated isn't calculated.", "The remaining notes are on the crystal's structure and ground state.", "r²SCAN makes azides too stable beside N₂. So an azide can seem stable though the real one would release energy by giving off N₂.", "The gap in r²SCAN+rVV10 is typically 20 to 30% too narrow, by our tests."], "caution": "Some of these results are doubtful; see the notes after them.", "structure": {"cell": {"a": 6.864, "b": 7.92, "c": 8.559, "alpha": 87.19, "beta": 70.17, "gamma": 69.75}, "sites": [["Pb", "2i", 0.0627, 0.4114, 0.2236], ["C", "2i", 0.1636, 0.9075, 0.6363], ["C", "2i", 0.1626, 0.2216, 0.6051], ["C", "2i", 0.2291, 0.0339, 0.5339], ["C", "2i", 0.3257, 0.6893, 0.4183], ["C", "2i", 0.3478, 0.9822, 0.3655], ["C", "2i", 0.3972, 0.807, 0.3069], ["O", "2i", 0.0701, 0.2532, 0.7622], ["O", "2i", 0.1926, 0.343, 0.51], ["O", "2i", 0.2069, 0.1053, 0.017], ["N", "2i", 0.2088, 0.7389, 0.58], ["N", "2i", 0.21, 0.5351, 0.9174], ["N", "2i", 0.3157, 0.6284, 0.9093], ["N", "2i", 0.4226, 0.7165, 0.9025], ["H", "2i", 0.0662, 0.9442, 0.7672], ["H", "2i", 0.1612, 0.1453, 0.9207], ["H", "2i", 0.2842, 0.9754, -0.0049], ["H", "2i", 0.3615, 0.5504, 0.379], ["H", "2i", 0.4036, 0.0774, 0.283], ["H", "2i", 0.4917, 0.7609, 0.1775]], "relaxed_in": "r²SCAN+rVV10", "starting_structure": "a measured one from the Crystallography Open Database"}, "values": {"net_doping_per_cm3": [1e+18, 1e+19, 1e+20, 1e+21], "seebeck_coefficient_microvolt_per_K": {"300 K": [-736, -538, -339, -138], "600 K": [-756, -558, -358, -148], "900 K": [-758, -560, -360, -148]}, "seebeck_coefficient_with_scattering_by_density_of_states_microvolt_per_K": {"300 K": [-746, -548, -352, -170], "600 K": [-786, -587, -388, -181], "900 K": [-785, -586, -387, -176]}, "seebeck_coefficient_by_axis_microvolt_per_K": {"best conducting": {"300 K": [-747, -548, -350, -145], "600 K": [-762, -563, -363, -152], "900 K": [-762, -563, -363, -151]}, "second": {"300 K": [-724, -526, -328, -132], "600 K": [-752, -554, -354, -145], "900 K": [-754, -556, -356, -144]}, "third": {"300 K": [-692, -494, -294, -91], "600 K": [-718, -520, -320, -109], "900 K": [-731, -532, -333, -122]}}, "conductivity_over_relaxation_time_1e18_per_ohm_m_s": {"300 K": [0.0032, 0.032, 0.32, 3.0], "600 K": [0.0027, 0.027, 0.26, 2.5], "900 K": [0.0022, 0.022, 0.22, 2.0]}, "conductivity_over_relaxation_time_by_axis_1e18_per_ohm_m_s": {"best conducting": {"300 K": [0.0062, 0.062, 0.62, 6.2], "600 K": [0.0055, 0.055, 0.54, 5.2], "900 K": [0.0046, 0.046, 0.46, 4.2]}, "second": {"300 K": [0.0026, 0.026, 0.26, 2.3], "600 K": [0.002, 0.02, 0.2, 1.8], "900 K": [0.0017, 0.017, 0.16, 1.5]}, "third": {"300 K": [0.00083, 0.0083, 0.08, 0.59], "600 K": [0.00049, 0.0049, 0.048, 0.38], "900 K": [0.00035, 0.0035, 0.034, 0.28]}}, "fermi_level_above_the_conduction_band_bottom_eV": {"300 K": [-0.17, -0.11, -0.05, 0.03], "600 K": [-0.37, -0.25, -0.13, 0.0], "900 K": [-0.59, -0.41, -0.23, -0.03]}, "conductivity_mass_in_electron_masses": {"300 K": [8.8, 8.8, 8.8, 9.4], "600 K": [11, 11, 11, 11], "900 K": [13, 13, 13, 14]}, "seebeck_mass_in_electron_masses": {"300 K": [6.5, 6.5, 6.5, 5.5], "600 K": [3.8, 3.8, 3.8, 3.0], "900 K": [2.6, 2.6, 2.5, 2.0]}, "highest_power_factor_over_relaxation_time_1e10_W_per_m_K2_s": {"300 K": 6.3, "600 K": 6.0, "900 K": 4.9}, "doping_at_that_power_factor_per_cm3": {"300 K": 6e+20, "600 K": 6e+20, "900 K": 6e+20}, "seebeck_coefficient_at_that_power_factor_microvolt_per_K": {"300 K": -183, "600 K": -197, "900 K": -201}, "gap_of_these_bands_eV": 2.73}, "ground_state": {"method": "r²SCAN+rVV10", "program": "dft", "energy_above_hull_meV_per_atom": 235, "magnetic_order": "none"}, "notes_on_the_results": {"notes": ["The electrons are so heavy that they may hop rather than move in bands, which the calculation assumes.", "The bands have a gap of 2.73 eV, against a gap of 2.75 eV without spin–orbit coupling.", "Within 0.3 eV of their bottom, the conduction bands have minima at the zone-boundary point k = (0.5, 0.5, 0.5) (one valley). Here k is in the reciprocal axes of the conventional cell. Valleys with a barrier of under 15 meV between them count as one. Where two bands cross, the interpolation can make the crossing look like a valley.", "The sums count the calculated bands' states within 1.2 eV of the band edges, with BoltzTraP2's limit on the Fermi function's argument (fd._FD_XMAX) set to 60. For the second set, our script finds the mean squared velocity at each energy in bins of 0.005 meV, on up to eight randomly shifted k-meshes.", "BoltzTraP2 interpolated the bands from 331 k-points that symmetry leaves distinct, and misses further points near the edges by about 1 meV. The crystal's lattice planes lie up to 8.0 Å apart, so each k-point near a band edge was put on a line of 16 across the zone, at right angles to those planes. As a check, the sums were repeated with lines of half as many, and with a Fourier series that is smoother from one line to the next, each time with other random shifts. That changes the given tables of Seebeck coefficients and conductivities by 1% or less, with a coefficient's size taken as at least 86 μV/K and at most 500."]}, "run_times": {"this_property": ["r²SCAN single point, 2 runs (40 atoms): 8 s (36 k-points) and 19 s (120 k-points) on 16 vCPUs (AMD EPYC).", "r²SCAN single point with band energies, 3 runs (40 atoms, 36 k-points): from 12 s (bands at 30 k-points) to 21 s (bands at 67 k-points) on 16 vCPUs (AMD EPYC), summing to 54 s.", "r²SCAN+SOC single point with band energies, 2 runs (40 atoms, 36 k-points): 92 s (bands at 54 k-points) and 1.8 min (bands at 61 k-points) on 16 vCPUs (Intel Xeon).", "r²SCAN+SOC single point with band energies, 2 runs (40 atoms, 36 k-points, bands at 131 k-points): 3.1 to 3.3 min each on 16 vCPUs (Intel Xeon).", "BoltzTraP2, band interpolation and Boltzmann transport, 3 runs (40 atoms, 12 bands): from 9 s (167 irreducible k-points) to 15 s (331 irreducible k-points) on 4 vCPUs (AMD EPYC), summing to 35 s.", "BoltzTraP2, band interpolation and search for valleys (40 atoms, 12 bands, 75 irreducible k-points): 2 s on 4 vCPUs (Intel Xeon).", "Together these used 3.0 vCPU-hours."]}}